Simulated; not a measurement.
{"formula": "Y2NiSn3", "space_group": "Cm", "property": "electric field gradients and quadrupole couplings", "method": {"name": "r²SCAN", "program": "our DFT code", "known_error": "In our tests on 74 crystals, 83 quadrupole couplings of various elements lay typically 10% from the measured ones, and within 25% four times in five, though small ones can be far off."}, "notes": ["The gradients are for atoms at rest. Vzz is the tensor's principal value of largest size. A coupling is the size of eQVzz/h, for the isotope's tabulated quadrupole moment Q (Stone, IAEA, INDC(NDS)-0833, 2021). A site's number counts its element's sites in the structure's order.", "Spin–orbit coupling is left out, which can move the gradients at and beside Sn. In our tests it moved some heavy elements' by next to nothing, and Bi's in Bi₂Se₃ by over half.", "The gradient at Ni is less sure than the known error says. In our repeats of gradients over 0.3 × 10²¹ V/m² that passed our other checks, our DFT code's and VASP's sizes differed by over a quarter at 17 of 48 sites of Ni and 12 of 44 of Ir, against 4% of all others."], "caution": "Some of these results are doubtful; see the notes after them.", "values": {"sites": {"Y1": {"Vzz_1e21_V_per_m2": -2.13, "asymmetry": 0.1}, "Y2": {"Vzz_1e21_V_per_m2": -3.5, "asymmetry": 0.54}, "Ni": {"Vzz_1e21_V_per_m2": 1.2, "asymmetry": 0.37, "Vzz_axis": "at 71° to its shortest bond (to Sn)", "isotope": "61Ni", "quadrupole_coupling_size_MHz": 4.71, "highest_NQR_line_MHz": 2.4}, "Sn1": {"Vzz_1e21_V_per_m2": -14.5, "asymmetry": 0.95}, "Sn2": {"Vzz_1e21_V_per_m2": 7.43, "asymmetry": 0.8}, "Sn3": {"Vzz_1e21_V_per_m2": -20.0, "asymmetry": 0.63}}}, "structure": {"cell": {"a": 11.048, "b": 4.505, "c": 7.254, "beta": 129.5}, "sites": [["Y", "2a", 0, 0, 0], ["Y", "2a", 0.1282, 0, 0.6053], ["Ni", "2a", 0.3819, 0, 0.5502], ["Sn", "2a", 0.3982, 0, 0.2077], ["Sn", "2a", 0.6642, 0, 0.9229], ["Sn", "2a", 0.753, 0, 0.43]], "relaxed_in": "r²SCAN", "starting_structure": "a calculated one from the Alexandria database"}, "ground_state": {"method": "r²SCAN", "program": "our DFT code", "energy_above_hull_meV_per_atom": 85, "magnetic_order": "none"}, "notes_on_the_results": {"notes": ["By Löwdin's projections, Ni's d orbitals hold 8.94 electrons, and dxy + dx²−y² − (dxz + dyz)/2 − dz² is −0.01, with z along the axis of Vzz. These counts move charge from anions to cations, so they compare only between sites with like neighbours, and to about 0.03 electron. A positive imbalance makes Vzz more positive, but uneven p orbitals, which aren't counted, often outweigh it.", "At Y1, Y2, Sn1, Sn2 and Sn3, a coarser mesh of k-points may change the gradient by up to a quarter, or by 0.04 × 10²¹ V/m² where it is small.", "Where the asymmetry is near 1, Vzz's sign and axis say little."]}, "run_times": {"this_property": ["Our DFT code, r²SCAN single point with electric field gradients, 2 runs (6 atoms): 33 s (1,440 k-points) and 53 s (2,880 k-points) on 16 vCPUs (Intel Xeon).", "Our DFT code, r²SCAN single point (6 atoms, 672 k-points): 85 s on 4 vCPUs (Intel Xeon).", "Together these used 29 vCPU-minutes."]}}